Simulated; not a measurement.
{"fragment": "SiSiSi", "formula": "Si3", "face": "Ru(0001)", "about": "Part of a survey of atoms and small clusters of C, B, Si and P, some with N or O, which a precursor or co-reactant might leave in the thermal atomic layer deposition of Ru on itself. The slab was cut from the crystal at rev-vdW-DF2's lattice (a = 2.711, c = 4.276 Å), and is 6.4 Å thick, with its lowest 50% of atoms held. In rev-vdW-DF2's tests of this slab with Cl, CO and an adatom, a finer k-mesh than the energies' moved an energy of adsorption by up to 0.01 eV (0.5%), a wider cell (where the site was the same) by 0.01 eV (0.6%), and more held layers by 0.07 eV (3.3%), where the percentages are of those energies' mean size.", "method": "Plane-wave PAW DFT. rev-vdW-DF2 made the structures and vibrations, from starts that learned potentials proposed, and r²SCAN+rVV10, optB88-vdW and RPBE are single points on those structures. optB88-vdW is close kin to rev-vdW-DF2, so their agreement shows little, and RPBE has no dispersion, so it binds large fragments too weakly. A star marks what is adsorbed. Each fragment is alone in its cell on a clean face, where a film that grows is crowded and rough. Energies are electronic, with no zero-point energy unless they say so. The slab is Ru64, with its lowest 32 atoms held, in a cell of 1.02 nm² by 22.5 Å, with a dipole correction. Its k-mesh is 2×2 shifted for structures and 3×3 shifted for energies, which are extrapolated from a Gaussian smearing of 0.2 eV. Each energy had a search for lower electronic states. rev-vdW-DF2's also tested for a magnet, and the other methods have spin only where it found one. Free molecules and solids were relaxed in rev-vdW-DF2 too, in cells and meshes of their own, and each method has one cutoff for them and the slab. Atoms count as bonded within 1.22 times the sum of their covalent radii plus 0.1 Å, and hollows of different stacking aren't told apart. Wavenumbers are with the slab held still, so by the reduced mass the stretch of a bond to one of its atoms is too low, by up to about half where that atom is much the lighter.", "search": "The learned potential PET-MAD relaxed 112 starts, which were made by docking it at random sites. It then tried 64 changes to the lowest. Another learned potential relaxed 144 more starts. DFT relaxed 2 of the proposed structures.", "known_errors": ["Against 9 binding energies of H, O and small molecules on Ru, Rh and Ir, derived from measurements, the mean absolute error was 0.33 eV (29% of the mean size) in rev-vdW-DF2, 0.49 (43%) in r²SCAN+rVV10, 0.33 (29%) in optB88-vdW and 0.29 (25%) in RPBE. In rev-vdW-DF2, all of them were too strong. RPBE's error is mostly that of NH₃ and two alkanes, which it binds too weakly or not at all. In rev-vdW-DF2, 7 differences between them of over 0.2 eV (0.61 on average) were 25% off, and 100% had the right sign. So rev-vdW-DF2 missed our pass mark (0.2 eV and 25%, with differences under 50% off and 85% right in sign). Trends between faces are barely tested. No measured case had a halogen, a precursor or a large ligand, or was on Mo or a compound.", "No measured case had B, Si, P, a bare cluster or a C–C scission, and the error in an energy of formation grows with each atom.", "A random 75 early fragments were searched again, about three times as hard and from another seed. In rev-vdW-DF2 that found a state over 0.1 eV lower (3% of a mean formation energy) in 6 of them, by at most 0.8 eV. The larger ones among them had had about 50 to 65 starts on PET-MAD, where later ones have 112."], "first_starts_that_became_something_else_on_PET-MAD": {"cyclo[SiSiSi]*": 36, "Si2* + Si*": 13}, "formation_energy_eV": {"reaction": "3 SiH4(g) → SiSiSi* + 6 H2(g)", "rev-vdW-DF2": -3.55, "r²SCAN+rVV10": -3.58, "optB88-vdW": -3.14, "RPBE": -2.47, "range": "1.11 eV, 35% of their mean size (0.44 eV without RPBE)", "signs": "agree"}, "formation_energy_per_atom_eV": {"rev-vdW-DF2": -1.18, "r²SCAN+rVV10": -1.19, "optB88-vdW": -1.05, "RPBE": -0.82}, "in_rev-vdW-DF2": {"bonded": "Si to 3 Ru (×3)", "bonds_to_the_slab_Å": {"Si1–Ru(s)": [2.4, 2.4, 2.41], "Si2–Ru(s)": [2.44, 2.46, 2.47], "Si3–Ru(s)": [2.39, 2.4, 2.41]}, "own_bonds_Å": {"Si1–Si2": 2.66, "Si2–Si3": 2.73}, "bader_charge_e": 1.08, "bader_charges_e": {"Si1": 0.39, "Si2": 0.3, "Si3": 0.39}, "work_function_eV": {"clean": 5.3, "with_it": 5.2}, "d_band_centre_of_the_bonded_atoms_when_clean_eV": -1.46, "largest_move_of_a_slab_atom_Å": 0.11, "wavenumbers_cm-1": "140 157 173 187 189 192 275 301 303", "structure_Å": "Si1 0.00 0.00 1.81; Si2 -1.32 2.30 1.92; Si3 0.05 4.66 1.80; Ru(s) -1.41 -0.83 0.06; Ru(s) 1.46 -0.81 0.06; Ru(s) 0.07 1.60 0.01; Ru(s) -2.73 1.55 0.07; Ru(s) -1.38 3.90 0.03; Ru(s) 1.47 3.86 0.05; Ru(s) 0.02 6.33 0.07"}, "doubts": ["Some of these results are doubtful; see the notes after them."], "notes_on_the_results": {"doubts": ["It has Si and Si 2.73 Å apart, well beyond a single bond, so they're neighbours with at most a weak bond, and parting them may be no more than a hop.", "In DFT 1 of its 2 starts didn't stay whole, and the lowest of those became Si2* + Si*, so this minimum may be a high and short-lived one, whose energy is no guide to how strongly the face binds it."]}, "run_times": ["a search for a fragment's poses with the learned potential PET-MAD (67 atoms): 272 s on 16 vCPUs (AMD EPYC).", "relaxations with a learned potential, and not DFT (67 atoms): 19 s on one shared H100.", "rev-vdW-DF2 relaxation of a slab, 3 runs (64 to 67 atoms): 29 to 67 s each on 16 vCPUs (AMD EPYC).", "rev-vdW-DF2 single point on a slab, with a search for lower electronic states, 3 runs (64 to 67 atoms): 16 to 713 s each on 16 vCPUs (AMD EPYC, Intel Xeon).", "r²SCAN+rVV10 single point on a slab, with a search for lower electronic states, 2 runs (64 to 67 atoms): 130 to 148 s each on 16 vCPUs (AMD EPYC).", "optB88-vdW single point on a slab, with a search for lower electronic states, 2 runs (64 to 67 atoms): 32 to 74 s each on 16 vCPUs (AMD EPYC, Intel Xeon).", "RPBE single point on a slab, with a search for lower electronic states, 2 runs (64 to 67 atoms): 24 to 50 s each on 16 vCPUs (AMD EPYC, Intel Xeon).", "rev-vdW-DF2 force constants of an adsorbate by finite differences in the DFT code (67 atoms): 221 s on 16 vCPUs (AMD EPYC)."]}